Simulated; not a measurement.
{"formula": "CuHg2AlSe4", "space_group": "I-4", "property": "point defect", "of": {"defect": "La on Hg's site", "site": ["Hg", "2c", 0, 0.5, 0.25]}, "method": {"name": "HSE06 supercell at one k-point, with the atoms held where r²SCAN+rVV10 left them after a search in PBEsol, and corrected for its size", "program": "VASP 6.6.1, with our DFT code for the band gap and the permittivities, and pydefect 0.10.1 for the correction", "known_error": "Twenty donors' levels were 0.13 eV from measured ones on average, but the eight deeper than 0.1 eV were 0.3 off and the worst 1.2."}, "notes": ["A shallow level's depth isn't the hybrid's own, since the model takes its mass and permittivity from the study in r²SCAN.", "The remaining notes are on the crystal's structure and ground state.", "r²SCAN+rVV10 puts Cu's and Ag's filled d levels too high, so such a compound's gap is typically 0.6 to 1.1 eV too narrow, and can close."], "caution": "Some of these results are doubtful; see the notes after them.", "structure": {"cell": {"a": 5.887, "c": 11.466}, "sites": [["Cu", "2a", 0, 0, 0], ["Hg", "2b", 0, 0, 0.5], ["Hg", "2c", 0, 0.5, 0.25], ["Al", "2d", 0, 0.5, 0.75], ["Se", "8g", 0.21, 0.2506, 0.8758]], "relaxed_in": "r²SCAN+rVV10", "starting_structure": "a calculated one from the Alexandria database"}, "values": {"host_band_gap_eV": 0.87, "stable_charges": [1, 0], "transition_levels": [{"charges": "+1/0", "above_valence_band_eV": 0.87, "below_conduction_band_eV": 0.0, "kind": "shallow donor"}]}, "ground_state": {"method": "r²SCAN+rVV10", "program": "our DFT code", "energy_above_hull_meV_per_atom": 7, "magnetic_order": "none"}, "notes_on_the_results": {"notes": ["Charges from +1 to −1 were calculated, in a supercell of 48 atoms whose images lie 10.9 Å apart. There, at one mean-value k-point, away from Γ, VASP relaxed twelve defect structures with PBEsol, and then, with r²SCAN+rVV10, the best at each charge that the defect held. A relaxation stops, often at its first step in the second functional, once it is predicted to gain under 4 meV more in the first or 8 meV in the second, and that gain is counted. One that runs out of steps may have up to 50 meV left. The size correction (after Kumagai and Oba) uses a static permittivity of 16.1 to 18.8 by axis, from our DFT code's perturbation theory with r²SCAN. That functional gives this crystal a direct gap of only 0.18 eV, so the permittivity is a rough one, from a coarse k-mesh that avoids the points of high symmetry. Of two sites it is on the one that is lowest at a charge of +1, by 0.15 eV in PBEsol. Its other charges were started only there, and on another site its levels may differ.", "VASP then ran HSE06 on two of the defect's structures and on the perfect cell, with the atoms held. Those are the states that were stable in r²SCAN or might become so, with any other spin that lay lowest in PBEsol but that neither of the two could hold, and the hybrid hasn't tested any other charge. The valence-band top is the perfect cell's highest level, moved by r²SCAN's step from its k-point to the true top, and the gap of 0.9 eV is HSE06's by our DFT code. These values leave out spin–orbit coupling, which narrows the ground state's gap by 0.05 eV.", "As the Fermi level rises through the gap, the defect's charge goes from +1 to 0. (+1/0) is shallow: no deeper state of its electron was found, and a hydrogen-like model with a calculated band mass of 0.075 free-electron masses binds it by under 0.01 eV. No negative state was found to be stable in the gap.", "Counting from the valence-band top, the study from r²SCAN+rVV10's energies, in the same gap, has (+1/0) shallow, under 0.01 eV from the conduction-band bottom by a hydrogen-like model.", "At a charge of +1, it has 4 Se at 2.87 Å, where Hg had 4 Se at 2.68 Å.", "In HSE06 some of the charge is in a band at a charge of 0, so that state is left out.", "Where La has a partly filled d or f shell, its levels are less sure, since its structures and spins come from semilocal functionals, and a hybrid too can misplace such a shell. At a charge of −1 the extra electrons spread widely from each of the search's usual starting structures that settled in PBEsol, whose conduction band lies too low. So four distorted starting structures were relaxed again at a k-point where that band lies 0.45 eV higher. The lowest structure that kept those electrons localised was relaxed in r²SCAN+rVV10 at the usual k-point, and kept them there too.", "These further numbers aren't settled. A state at a charge of 0 isn't counted, since some of the charge is in a band. If it is counted, then by HSE06's own states, at +1 and 0, (+1/0) lies 0.97 eV inside the conduction band. The energy of so spread an electron depends on the cell. At its one k-point, the perfect crystal's lowest empty level lies 1.19 eV above the conduction-band bottom, and the electron gains up to 0.11 eV by exchange with itself.", "With so narrow a gap in r²SCAN the bands are far from parabolic, so the band mass is rough, and so is a shallow level's depth. Only the nearest neighbours are listed, so longer bonds may be left out."]}, "run_times": {"this_property": ["Our DFT code, r²SCAN single point, 2 runs (8 atoms): 8 s (4×4×4 k-mesh) and 17 s (200 k-points) on 4 vCPUs (AMD EPYC).", "Our DFT code, r²SCAN single point with band energies, 4 runs (8 atoms): from 13 s (128 k-points, bands at 3 k-points) to 29 s (128 k-points, bands at 97 k-points) on 4 vCPUs (AMD EPYC), summing to 69 s.", "Our DFT code, HSE06 single point with band energies, 2 runs (8 atoms, 75 k-points): 59 s (bands at 1 k-point) and 81 s (bands at 3 k-points) on 16 vCPUs (AMD EPYC).", "Our DFT code, HSE06 single point (8 atoms, 75 k-points): 58 s on 16 vCPUs (AMD EPYC).", "Our DFT code, r²SCAN DFPT permittivity and Born charges with their ground state (8 atoms, 4×4×4 k-mesh): 3.1 min on 16 vCPUs (AMD EPYC).", "Our DFT code, r²SCAN DFPT Γ-point phonons with their ground state (8 atoms, 4×4×4 k-mesh): 12 min on 16 vCPUs (AMD EPYC).", "pydefect, finite-size charge corrections, 13 runs: 2 to 3 s each on 4 vCPUs, summing to 29 s.", "Its runs, timed or not, include those on the perfect crystal, and the semilocal search for the defect's structures."]}}